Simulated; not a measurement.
{"formula": "AlCrTe4", "space_group": "P2/m", "property": "orbital make-up of the electronic states", "method": {"name": "r²SCAN+rVV10, with Löwdin's projections of the states", "program": "our DFT code", "known_error": "In our tests on 61 crystals, our DFT code and VASP agreed within 0.05 eV on a centre and 1 point on a share nine times in ten, but another choice of orbitals often changes a share by 10 to 60% of itself, and typically moves a centre by 0.1 eV, or by 0.3 for an early metal's d and 0.7 for a metal's p."}, "notes": ["Our DFT code projects the states on free atoms' orbitals, made orthogonal by Löwdin's method, and our own script averages over energy, so counts and shares are approximate.", "A shell's centre is the mean energy of the middle 80% of its filled states, over all its element's atoms, and its marks are the means around their 10% and 90% points. Its count includes its share of the bonds, so a formally empty shell has one too.", "Energies are from the Fermi level, and states are counted down to −17 eV. A shell may have gaps between its marks, so its centre is a mean and needn't be a level. Weight in a distant band can pull a mark far out, and the centre too.", "Densities of states are of both spins, and are converged to about 5%, except beside narrow peaks and in dips. Those at the Fermi level are averaged over about 0.1 eV, so beside a steep edge they take in its tail.", "The rest of the states lies in shells that aren't named, such as most elements' outer s, or in no orbital, as between the atoms. Most metals' empty p shells aren't projected on, so their neighbours' counts and shares take in part of that weight.", "These states are calculated without spin–orbit coupling, which would split Te 5p.", "The remaining notes are on the crystal's structure and ground state.", "r²SCAN+rVV10 can give a metal moments that are too large, or that the real one lacks, and can choose the wrong order."], "caution": "The crystal's structure or ground state is in some doubt; see the notes after the results.", "structure": {"cell": {"a": 6.608, "b": 3.807, "c": 6.874, "beta": 109.87}, "sites": [["Al", "1a", 0, 0, 0], ["Cr", "1f", 0, 0.5, 0.5], ["Te", "2m", 0.2474, 0, 0.748], ["Te", "2n", 0.2552, 0.5, 0.2666]], "relaxed_in": "r²SCAN+rVV10", "starting_structure": "a calculated one from the Alexandria database"}, "values": {"filled_shells": {"Al 3p": {"electrons_per_atom": 2.0, "centre_eV": null, "lower_mark_eV": null, "upper_mark_eV": -1.2}, "Cr 3d": {"electrons_per_atom": 4.9, "centre_eV": -1.83, "lower_mark_eV": -4.0, "upper_mark_eV": -0.8}, "Te 5s": {"electrons_per_atom": 1.8, "centre_eV": -10.83, "lower_mark_eV": -11.9, "upper_mark_eV": -6.9}, "Te 5p": {"electrons_per_atom": 4.2, "centre_eV": -2.37, "lower_mark_eV": -4.7, "upper_mark_eV": -0.5}}, "states_at_the_fermi_level_per_eV_per_atom": 0.64, "mean_states_per_eV_per_atom_in_ranges_from_the_fermi_level": {"−1.5 to 0 eV": 0.91, "−0.3 to 0 eV": 0.67, "0 to 0.3 eV": 0.57, "0 to 1.5 eV": 0.24}, "shares_at_the_fermi_level_percent": {"Te 5p": 84, "Cr 3d": 9, "Al 3p": 2, "Te 5s": 1, "the rest": 3}, "states_at_the_fermi_level_per_eV_per_atom_of_its_element": {"Al 3p": 0.09, "Cr 3d": 0.36, "Te 5s": 0.011, "Te 5p": 0.81}}, "ground_state": {"method": "r²SCAN+rVV10", "program": "our DFT code", "energy_above_hull_meV_per_atom": 106, "magnetic_order": "antiferromagnetic"}, "notes_on_the_results": {"notes": ["Part of Al 3p lies far down, among the s bands, which pull its lower mark down to −11.4 eV, and can pull its centre too, which comes out at −5.46 eV, so neither is given as a value.", "Within 1.5 eV of the Fermi level the density of states, per eV and atom and averaged over about 0.1 eV, is highest (1.31) at the lower end of that range. Within 1.5 eV of the Fermi level it is lowest (0.026) at +1.20 eV.", "The remaining notes are on the crystal's structure and ground state.", "Started from a learned potential's guess instead, DFT relaxes the crystal into another form, with space group P2/m and 27.56 Å³ per atom, which is 14 meV per atom lower, and which the energy above the hull doesn't count."]}, "run_times": {"this_property": ["Our DFT code, r²SCAN+rVV10 single point with density of states (12 atoms, 180 k-points, 918-point k-mesh for the density of states, spin-polarised): 95 s on 16 vCPUs (Intel Xeon)."]}}